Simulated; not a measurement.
{"formula": "SrCaLa2Rh", "space_group": "P4/mmm", "property": "orbital make-up of the electronic states", "method": {"name": "r²SCAN, with Löwdin's projections of the states", "program": "our DFT code", "known_error": "In our tests on 61 crystals, our DFT code and VASP agreed within 0.05 eV on a centre and 1 point on a share nine times in ten, but another choice of orbitals often changes a share by 10 to 60% of itself, and typically moves a centre by 0.1 eV, or by 0.3 for an early metal's d and 0.7 for a metal's p."}, "notes": ["Our DFT code projects the states on free atoms' orbitals, made orthogonal by Löwdin's method, and our own script averages over energy, so counts and shares are approximate.", "A shell's centre is the mean energy of the middle 80% of its filled states, over all its element's atoms, and its marks are the means around their 10% and 90% points. Its count includes its share of the bonds, so a formally empty shell has one too.", "Energies are from the Fermi level, and states are counted down to −12 eV, or −17 for La 5d. A shell may have gaps between its marks, so its centre is a mean and needn't be a level. Weight in a distant band can pull a mark far out, and the centre too.", "Densities of states are of both spins, and are converged to about 5%, except beside narrow peaks and in dips. Those at the Fermi level are averaged over about 0.1 eV, so beside a steep edge they take in its tail.", "The rest of the states lies in shells that aren't named, such as most elements' outer s, or in no orbital, as between the atoms. Most metals' empty p shells aren't projected on, so their neighbours' counts and shares take in part of that weight.", "The empty d shells of Sr and Ca are projected on for the shares, and not for the counts.", "The d shells of Sr, Ca and La are wide enough to take in part of the neighbours' states, so their weight in the filled states and at the Fermi level can be too high.", "The f shell of La is empty in the free atom, so its count is mixed in from other states, and its weight in the filled states and at the Fermi level depends much on the projection."], "values": {"filled_shells": {"La 5d": {"electrons_per_atom": 2.3, "centre_eV": -1.46, "lower_mark_eV": -3.1, "upper_mark_eV": -0.2}, "La 4f": {"electrons_per_atom": 0.2, "centre_eV": -1.85, "lower_mark_eV": -3.0, "upper_mark_eV": -0.2}, "Rh 4d": {"electrons_per_atom": 8.4, "centre_eV": -2.77, "lower_mark_eV": -3.3, "upper_mark_eV": -2.0}}, "states_at_the_fermi_level_per_eV_per_atom": 0.76, "mean_states_per_eV_per_atom_in_ranges_from_the_fermi_level": {"−1.5 to 0 eV": 0.79, "−0.3 to 0 eV": 0.85, "0 to 0.3 eV": 0.93, "0 to 1.5 eV": 1.42}, "shares_at_the_fermi_level_percent": {"La 5d": 48, "Sr 4d": 18, "Ca 3d": 9, "La 4f": 4, "Rh 4d": 4, "the rest": 17}, "states_at_the_fermi_level_per_eV_per_atom_of_its_element": {"Sr 4d": 0.7, "Ca 3d": 0.34, "La 5d": 0.91, "La 4f": 0.078, "Rh 4d": 0.15}}, "structure": {"cell": {"a": 5.618, "c": 6.012}, "sites": [["Sr", "1a", 0, 0, 0], ["Ca", "1c", 0.5, 0.5, 0], ["La", "2e", 0, 0.5, 0.5], ["Rh", "1d", 0.5, 0.5, 0.5]], "relaxed_in": "r²SCAN", "starting_structure": "a calculated one from the Alexandria database"}, "ground_state": {"method": "r²SCAN", "program": "our DFT code", "energy_above_hull_meV_per_atom": 50, "magnetic_order": "none"}, "notes_on_the_results": {"notes": ["Within 1.5 eV of the Fermi level the density of states, per eV and atom and averaged over about 0.1 eV, is highest (2.13) at +1.30 eV. Within 1.5 eV of the Fermi level it is lowest (0.59) at −1.25 eV."]}, "run_times": {"this_property": ["Our DFT code, r²SCAN single point with density of states, 2 runs (5 atoms, 294 k-points, 1,584-point k-mesh for the density of states): 36 to 41 s each on 4 vCPUs (AMD EPYC).", "Of these, the runs added for the analysis of the shells (methods run: r²SCAN) used 2.4 vCPU-minutes.", "Of these, the runs added for the analysis of the Fermi level (methods run: r²SCAN) used 2.7 vCPU-minutes.", "A calculation may also rest on runs that weren't added for it."]}}